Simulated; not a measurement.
{"formula": "BaSr2O3", "space_group": "Immm", "property": "band gap", "method": {"name": "HSE06, without phonons or spin–orbit coupling, but for the values that name the coupling", "program": "dft", "known_error": "In our tests on 150 semiconductors to which it gave 1 to 4 eV, HSE06 missed the measured gap by 0.3 eV on average, and was up to about 1 eV too narrow in ionic ones."}, "notes": ["Coordinates of k are in the reciprocal axes of the conventional cell."], "values": {"band_gap_eV": 3.92, "gap_type": "indirect", "valence_top_at": "zone-boundary point k = (0.5, 0, 0.5)", "conduction_bottom_at": "zone-boundary point k = (0, 0, 1)", "least_direct_gap_eV": 3.96, "least_direct_gap_at": "zone-boundary point k = (0, 0, 1)", "band_gap_with_spin_orbit_eV": 3.9}, "structure": {"cell": {"a": 3.726, "b": 5.301, "c": 11.267}, "sites": [["Ba", "2a", 0, 0, 0], ["Sr", "4i", 0, 0, 0.3316], ["O", "2d", 0.5, 0, 0.5], ["O", "4j", 0.5, 0, 0.1783]], "relaxed_in": "r²SCAN", "starting_structure": "a calculated one from the Alexandria database"}, "ground_state": {"method": "r²SCAN", "program": "dft", "energy_above_hull_meV_per_atom": 25, "band_gap_eV": 2.94, "magnetic_order": "none"}, "notes_on_the_results": {"notes": ["The gap with spin–orbit coupling is HSE06's, less the 0.02 eV that the coupling takes from the gap in r²SCAN on this structure."]}, "run_times": {"this_property": ["HSE06 single point with band energies (6 atoms, 72 k-points, bands at 1 k-point): 9 s on 16 vCPUs (AMD EPYC).", "r²SCAN+SOC single point with band energies (6 atoms, 72 k-points, with a search for the band edges over many further k-points): 8 s on 16 vCPUs (AMD EPYC).", "Together these used 4.5 vCPU-minutes.", "Of these, the runs added for a study of the band edges with spin–orbit coupling (methods run: r²SCAN+SOC) used 2.1 vCPU-minutes.", "A calculation may also rest on runs that weren't added for it."]}}